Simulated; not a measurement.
{"step": "a step that breaks Al157–H287 and Al161–H287 and forms Zr42–H287 and Hf49–H287, which the search gave in place of the O vacancy + H₂ → 2 H on its cations", "site": "a vacancy of O", "place": "0.0 Å into the amorphous Al₂O₃ from interface 1, orthorhombic Hf₀.₅Zr₀.₅O₂(100) under amorphous Al₂O₃", "stack": "orthorhombic Hf₀.₅Zr₀.₅O₂(100) on amorphous Al₂O₃", "model": "The clean cell has 285 atoms and is 11.3 × 11.3 Å in the plane. It repeats 13 Å of orthorhombic Hf₀.₅Zr₀.₅O₂ and 11 Å of amorphous Al₂O₃, with no vacuum. The periodic stack has 13 Å of orthorhombic Hf₀.₅Zr₀.₅O₂(100), at its own lattice, and 11 Å of amorphous Al₂O₃, with two abrupt interfaces and no hydrogen. The crystal's longest axis is normal to the interfaces, so it is polarised along them, and not across them. The glass was melted and quenched between the crystal's faces, with springs to keep the crystal whole, on the learned potential NEP89, and then annealed on the learned potential PET-MAD, while a restraint kept the layers from polarising along the normal. This one was chosen from 8 that r²SCAN relaxed, by their energies, gaps, built-in fields and odd coordinations. It was made with Hf, of which Zr then replaced half, in an ordered pattern. r²SCAN aged it by keeping whichever of 322 local disturbances lowered it, and relaxed its atoms and its period. The disorder of so small a cell leaves a built-in field of about 0.3 V/nm in the orthorhombic Hf₀.₅Zr₀.₅O₂, in r²SCAN. It is one model of many possible local structures.", "method": "Plane-wave PAW DFT in our DFT code, with waves that fade out about a cutoff of 510 eV and end at 561, the one k-point (¼, ¼, ¼) and 0.01 eV of Gaussian smearing. A model of springs sketched routes for this step, with its possible partners and the sides from which they meet. PET-MAD and another learned potential followed those, and proposed 4 routes. The meta-GGA r²SCAN took a single point at each one's top, and relaxed the ends of each, with all atoms free in a fixed lattice. It ran a climbing-image nudged elastic band of five inner images on 1 of them. That path dipped under an end, so it was run again from the dip. The screened hybrid HSE06 then relaxed that route's ends and band again. The values in the double range-separated hybrid HISS are single points on HSE06's structures. The values in r²SCAN+rVV10 and the GGA RPBE are single points on r²SCAN's structures. The periodic images of each stage's fitted dipole are removed by this study's own model of layered dielectrics. Every functional's start, top and end were solved with a search for lower electronic states. This is one step at one site of one model, and another mechanism can be lower. The energies have no vibrations, tunnelling or temperature.", "known_errors": "Against 10 measured activation energies of H₂'s reaction with dangling bonds and of the H's loss, with zero-point terms, HSE06 was 0.35 eV off on average (16% of their size). That missed our marks, but beat predicting no change between like cases. The others' mean misses were: HISS 0.36 eV (17%), r²SCAN 0.39 eV (18%). At the Si and Ge of a channel, its barriers counted from H₂ in the gas were on average 0.33 eV too low (21%), and its energies to free an H atom 0.48 eV too high (18%). Some of the measured barriers count from H₂ dissolved in the oxide, which could move that first error by 0.1 eV (6%) either way. Those are all in Si, SiGe, SiC or SiO₂, and no other material's, passivant's or step's energy was checked. In 162 cases drawn at random, a wider search from another seed found a top over 0.1 eV lower in r²SCAN for 11, by up to 1.05 eV (65% of its barrier). In 124 cases, VASP's r²SCAN barrier on the same structures differed by 0.01 eV on average (0.9%). A site alone was relaxed once from the clean stack's structure, with no search for lower forms. ", "notes": ["The path was begun for the named step, so a more direct one between these ends can be much lower.", "In HSE06 and r²SCAN the step between the relaxed ends differs from its name, as H286–H287 is parted at both ends.", "In HSE06 and r²SCAN the top still has the end's bonds unstretched. They change between other images, where a top of their own wasn't climbed, and could be higher.", "In HSE06 the path passes a well of at least 0.23 eV, so it is more than one step, and only one of its tops was climbed.", "In r²SCAN the path passes a well of at least 0.25 eV, so it is more than one step, and only one of its tops was climbed.", "In r²SCAN another route's end, with the products placed otherwise, lies 0.13 eV under this one's, so the barrier from there is that much higher."], "conventions": "The reaction energy is the end's less the start's. Each is this route's own local minimum, with the reactants or the products side by side, and their lowest form can lie well under it. Atoms keep their numbers in the clean stack, but for added ones and the site's own H, which follow those, and z runs across the layers. Each near atom is given in one periodic image, so a bond may cross the cell's edge. An IAO charge is an atom's charge in our DFT code's intrinsic atomic orbitals.", "bonds_in_HSE06": {"broken": ["Al157–H287", "Al161–H287"], "formed": ["Zr42–H287", "Hf49–H287"]}, "barrier_eV": {"HSE06": 1.08, "HISS": 1.13, "r²SCAN": 1.07, "r²SCAN+rVV10": 1.04, "RPBE": 1.03}, "reverse_barrier_eV": {"HSE06": 0.95, "HISS": 1.01, "r²SCAN": 0.94, "r²SCAN+rVV10": 0.92, "RPBE": 0.83}, "reaction_energy_eV": {"HSE06": 0.13, "HISS": 0.12, "r²SCAN": 0.13, "r²SCAN+rVV10": 0.12, "RPBE": 0.21}, "eV over the neutral site alone and H₂ in the gas": {"start": {"HSE06": -1.2, "HISS": -1.4, "r²SCAN": -1.26, "r²SCAN+rVV10": -1.34, "RPBE": -0.66}, "top": {"HSE06": -0.12, "HISS": -0.27, "r²SCAN": -0.19, "r²SCAN+rVV10": -0.3, "RPBE": 0.38}, "end": {"HSE06": -1.07, "HISS": -1.28, "r²SCAN": -1.13, "r²SCAN+rVV10": -1.22, "RPBE": -0.45}}, "agreement_of_the_functionals": {"spread_of_the_barrier": "0.10 eV, or 9% of HSE06's barrier", "all_give_the_reaction_energy_one_sign": true}, "paths": {"HSE06": {"distance_along_it_angstrom": [0.0, 0.91, 2.0, 2.69, 3.64, 4.68, 5.51], "uncorrected_energy_eV": [0.0, 0.42, 0.85, 0.62, 1.09, 0.44, 0.14], "lengths_angstrom": {"Zr42–H286": [1.98, 2.19, 2.73, 2.93, 2.4, 2.07, 2.09], "Zr42–H287": [2.79, 2.7, 2.55, 2.16, 2.05, 1.99, 2.06], "Hf49–H287": [3.23, 2.88, 2.15, 2.0, 1.92, 1.88, 1.9], "Al157–H287": [1.69, 1.81, 2.52, 2.81, 2.77, 3.16, 3.4], "Al161–H286": [2.78, 3.16, 3.65, 4.01, 3.6, 3.13, 2.61], "Al161–H287": [1.7, 1.71, 1.96, 2.48, 2.58, 3.12, 3.37], "Al180–H286": [2.77, 2.4, 2.47, 2.62, 2.35, 2.17, 2.26], "H286–H287": [1.75, 1.96, 2.07, 2.1, 1.94, 1.94, 1.98]}}, "r²SCAN": {"distance_along_it_angstrom": [0.0, 0.9, 1.88, 2.64, 3.55, 4.48, 5.43], "uncorrected_energy_eV": [0.0, 0.4, 0.9, 0.65, 1.07, 0.55, 0.13], "lengths_angstrom": {"Zr42–H286": [1.98, 2.16, 2.63, 2.91, 2.39, 2.09, 2.09], "Zr42–H287": [2.77, 2.67, 2.56, 2.16, 2.07, 1.98, 2.06], "Hf49–H287": [3.24, 2.9, 2.2, 2.0, 1.93, 1.88, 1.89], "Al157–H287": [1.69, 1.81, 2.45, 2.8, 2.74, 3.09, 3.4], "Al161–H286": [2.76, 3.14, 3.56, 3.98, 3.57, 3.2, 2.61], "Al161–H287": [1.7, 1.71, 1.89, 2.45, 2.51, 3.01, 3.35], "Al180–H286": [2.77, 2.4, 2.43, 2.6, 2.32, 2.16, 2.24], "H286–H287": [1.75, 1.96, 2.04, 2.09, 1.93, 1.93, 1.97]}}}, "hydrogen's_vibrations_in_r²SCAN": {"moving_atoms_with_all_others_held": ["H287"], "harmonic_modes_per_cm": {"start": [1026, 1494, 1648], "top": [403, 1196, 1582], "end": [986, 1209, 1595]}, "note": "The top's unstable mode needs atoms that are held here, so it isn't among these, and the top's zero-point term keeps a mode too many.", "zero_point_energy_to_add_eV": {"barrier": {"H": -0.061, "D": -0.043}, "reverse_barrier": {"H": -0.038, "D": -0.027}, "reaction_energy": {"H": -0.023, "D": -0.017}}}, "rates": {"about": "Estimates as (kT/h) exp(−barrier/kT), with any zero-point term above, and with no entropy or tunnelling. They are for atoms that already lie as at that end, so the supply of a reactant isn't in them. A barrier under 0.15 eV has none, nor has a path with no top between its ends, or an end that is held or that lies over a dip. The isotope ratio is from the harmonic partition functions of the modes above. An error of 0.1 eV is a factor of 18 at 125 °C, and of 6 at 400 °C.", "forward at 125 °C": {"log10_per_second": {"HSE06": 0.0, "HISS": -0.6, "r²SCAN": 0.1, "r²SCAN+rVV10": 0.5, "RPBE": 0.7}, "spread_in_decades": 1.3, "rate_over_that_with_D_for_every_moving_H": 1.5}, "forward at 400 °C": {"log10_per_second": {"HSE06": 5.5, "HISS": 5.1, "r²SCAN": 5.6, "r²SCAN+rVV10": 5.8, "RPBE": 5.9}, "spread_in_decades": 0.8, "rate_over_that_with_D_for_every_moving_H": 1.2}, "reverse at 125 °C": {"log10_per_second": {"HSE06": 1.4, "HISS": 0.6, "r²SCAN": 1.5, "r²SCAN+rVV10": 1.8, "RPBE": 2.9}, "spread_in_decades": 2.3, "rate_over_that_with_D_for_every_moving_H": 1.2}, "reverse at 400 °C": {"log10_per_second": {"HSE06": 6.3, "HISS": 5.9, "r²SCAN": 6.4, "r²SCAN+rVV10": 6.5, "RPBE": 7.2}, "spread_in_decades": 1.3, "rate_over_that_with_D_for_every_moving_H": 1.1}}, "electrons_in_HSE06": {"gap of orthorhombic Hf₀.₅Zr₀.₅O₂, eV": 5.57, "start": {"iao_charges": {"H286": -0.26, "H287": -0.27, "Al161": 1.24, "Hf49": 1.51, "Al180": 1.23, "Zr42": 1.57}, "localised orbitals over the valence edge of orthorhombic Hf₀.₅Zr₀.₅O₂": [{"eV": 1.16, "spin": "both", "filling": 1.0, "largest_shares": {"H287": 0.31, "H286": 0.19, "O271": 0.08, "O211": 0.06}}, {"eV": 5.89, "spin": "both", "filling": 0.0, "largest_shares": {"Zr42": 0.1, "Hf49": 0.08, "Zr31": 0.06, "Zr44": 0.04}}]}, "top": {"iao_charges": {"H286": -0.22, "H287": -0.25, "Al161": 1.33, "Hf49": 1.3, "Al180": 1.21, "Zr42": 1.58}, "localised orbitals over the valence edge of orthorhombic Hf₀.₅Zr₀.₅O₂": [{"eV": 1.64, "spin": "both", "filling": 1.0, "largest_shares": {"H286": 0.33, "H287": 0.16, "Hf49": 0.08, "O130": 0.07}}, {"eV": 5.71, "spin": "both", "filling": 0.0, "largest_shares": {"Zr42": 0.3, "H287": 0.11, "Hf49": 0.05}}]}, "end": {"iao_charges": {"H286": -0.26, "H287": -0.22, "Al161": 1.34, "Hf49": 1.4, "Al180": 1.2, "Zr42": 1.49}, "localised orbitals over the valence edge of orthorhombic Hf₀.₅Zr₀.₅O₂": [{"eV": 1.21, "spin": "both", "filling": 1.0, "largest_shares": {"H287": 0.38, "H286": 0.12, "O107": 0.06, "Hf49": 0.06}}, {"eV": 5.78, "spin": "both", "filling": 0.0, "largest_shares": {"Zr42": 0.19, "Hf49": 0.07, "Zr33": 0.06, "H286": 0.06}}]}}, "ends_in_HSE06": {"start": [{"atom": "H286", "bonds_angstrom": {"Hf49": 1.867, "Zr42": 1.982}, "bond_angles_degrees": [129.2]}, {"atom": "H287", "bonds_angstrom": {"Al157": 1.69, "Al161": 1.698}, "bond_angles_degrees": [100.7]}, {"atom": "Al161", "bonds_angstrom": {"H287": 1.698, "O238": 1.784, "O141": 1.838, "O271": 1.839, "O211": 1.875}}, {"atom": "Hf49", "bonds_angstrom": {"H286": 1.867, "O125": 2.034, "O115": 2.042, "O141": 2.09, "O139": 2.201, "O107": 2.298, "O265": 2.363}}, {"atom": "Al180", "bonds_angstrom": {"O253": 1.805, "O211": 1.807, "O265": 1.839, "O237": 1.86, "O137": 1.871}}, {"atom": "Zr42", "bonds_angstrom": {"H286": 1.982, "O131": 2.086, "O94": 2.097, "O130": 2.101, "O114": 2.188, "O227": 2.21, "O107": 2.252}}], "end": [{"atom": "H286", "bonds_angstrom": {"Hf49": 2.059, "Zr42": 2.089}, "bond_angles_degrees": [101.8]}, {"atom": "H287", "bonds_angstrom": {"Hf49": 1.896, "Zr42": 2.057}, "bond_angles_degrees": [108.9]}, {"atom": "Al161", "bonds_angstrom": {"O238": 1.742, "O141": 1.763, "O271": 1.79, "O211": 1.8}, "bond_angles_degrees": [87.1, 102.1, 104.1, 107.0, 110.6, 135.3]}, {"atom": "Hf49", "bonds_angstrom": {"H287": 1.896, "H286": 2.059, "O125": 2.064, "O141": 2.091, "O115": 2.099, "O107": 2.307, "O139": 2.349, "O265": 2.377}}, {"atom": "Al180", "bonds_angstrom": {"O253": 1.807, "O211": 1.816, "O137": 1.835, "O265": 1.837, "O237": 1.87}}, {"atom": "Zr42", "bonds_angstrom": {"H287": 2.057, "H286": 2.089, "O131": 2.096, "O130": 2.142, "O94": 2.156, "O114": 2.16, "O107": 2.194, "O227": 2.315}}]}, "near_atoms_in_HSE06_angstrom": {"start": {"H287": [0.73, -0.39, 1.29], "Hf49": [-1.58, -0.98, -0.9], "H286": [0.18, -0.69, -0.35], "Zr42": [1.62, 0.33, -1.25], "O131": [1.17, 1.67, 0.29], "O141": [-1.85, -0.19, 1.02], "O107": [-0.16, -0.19, -2.52], "Al161": [-0.61, -0.59, 2.32], "Al157": [1.43, 0.99, 1.95], "O265": [-0.98, -2.79, 0.5], "O271": [0.13, 0.88, 3.14], "O138": [-1.47, 2.76, -0.12], "O114": [0.9, 2.17, -2.2], "Al180": [0.74, -2.96, 1.13], "O253": [2.38, -2.24, 0.91], "O125": [-2.79, 0.43, -1.73], "O211": [0.31, -2.17, 2.7], "O130": [1.85, -1.66, -1.87], "O227": [3.54, 0.14, -0.17], "Hf48": [0.46, 3.49, -0.63], "O115": [-1.35, -2.49, -2.25], "O283": [2.9, -0.02, 2.43], "Al170": [-3.6, -0.63, 1.31], "O139": [-3.36, -2.01, -0.1], "O137": [1.04, -3.83, -0.5], "O94": [2.82, 0.62, -2.94], "O238": [-1.67, -0.61, 3.76], "Hf47": [2.95, -3.13, -0.92], "O146": [-3.23, -2.13, 2.41], "Al189": [-0.59, 0.49, 4.72], "O237": [1.06, -4.6, 1.95], "Al175": [-2.68, -1.93, 4.09], "Al192": [2.83, -4.92, 1.87]}, "top, those over 0.1 Å from the start": {"H287": [0.0, 0.0, 0.0], "Hf49": [-1.42, -1.01, -0.8], "H286": [0.32, -1.68, -0.91], "O131": [1.37, 1.69, 0.37], "O141": [-1.94, -0.2, 1.08], "Al161": [-0.81, -0.66, 2.35], "Al157": [1.53, 1.13, 2.02], "O271": [0.12, 0.74, 2.96], "Al180": [0.75, -2.92, 1.04], "O253": [2.34, -2.1, 0.79], "O211": [0.38, -2.01, 2.58], "O130": [2.16, -1.58, -2.06], "O115": [-1.45, -2.5, -2.3], "O238": [-1.7, -0.62, 3.85]}, "end, those over 0.1 Å from the start": {"H287": [-0.46, 0.69, -0.69], "Hf49": [-1.45, -0.92, -0.83], "H286": [0.4, -0.92, 0.06], "Zr42": [1.49, 0.32, -1.22], "O131": [1.28, 1.64, 0.39], "O107": [-0.1, -0.3, -2.6], "Al161": [-0.8, -0.69, 2.36], "Al157": [1.53, 1.11, 2.03], "O271": [0.12, 0.72, 2.97], "O211": [0.36, -2.04, 2.61], "O238": [-1.71, -0.62, 3.85]}}, "other_routes_in_r²SCAN": ["Its end relaxed to the start's bonds, or most of the way.", "Both its ends relaxed to the same bonds."], "run_times": ["r²SCAN relaxation in our DFT code (285 atoms): 179 s on 16 vCPUs (AMD EPYC).", "r²SCAN single point with a search for lower states in our DFT code, 4 runs (284 to 286 atoms): 318 to 1,293 s each on 16 vCPUs (AMD EPYC, AMD EPYC 9755, Intel Xeon).", "sketches of the reaction's routes from a model of springs: 6 s on 2 vCPUs (AMD EPYC).", "searches for saddles and their ends with a learned potential, and not DFT (286 atoms): 29 s on one shared H100.", "search of the reaction's routes with the learned potential PET-MAD (286 atoms): 1,246 s on 16 vCPUs (AMD EPYC).", "r²SCAN single point in our DFT code, 4 runs (286 atoms): 67 to 206 s each on 16 vCPUs (Intel Xeon).", "r²SCAN relaxation of a reaction's end in our DFT code, 13 runs (284 to 286 atoms): 165 to 842 s each on 16 vCPUs (AMD EPYC 9755, Intel Xeon).", "r²SCAN elastic band in our DFT code (286 atoms): 2,850 s on 16 vCPUs (Intel Xeon).", "r²SCAN elastic band in our DFT code (286 atoms): 42 s on one H100.", "r²SCAN single point with a search for lower states in our DFT code (286 atoms): 18 s on one H100.", "HSE06 relaxation in our DFT code (285 atoms): 685 s on 16 vCPUs (AMD EPYC).", "HSE06 single point with a search for lower states in our DFT code (285 atoms): 51 s on one H200.", "HSE06 relaxation of a reaction's end in our DFT code, 2 runs (286 atoms): 724 to 859 s each on 16 vCPUs (Intel Xeon).", "HSE06 elastic band in our DFT code (286 atoms): 3,723 s on 32 vCPUs (AMD EPYC).", "HSE06 single point with a search for lower states in our DFT code, 4 runs (284 to 286 atoms): 54 to 63 s each on one H100.", "HSE06 relaxation of a reaction's end in our DFT code (284 atoms): 22 s on one H100.", "HISS single point with a search for lower states in our DFT code, 4 runs (284 to 286 atoms): 71 to 86 s each on one H100.", "HISS single point with a search for lower states in our DFT code (285 atoms): 72 s on one H200.", "RPBE single point with a search for lower states in our DFT code, 4 runs (284 to 286 atoms): 210 to 1,901 s each on 16 vCPUs (AMD EPYC 9755, Intel Xeon).", "RPBE single point with a search for lower states in our DFT code (286 atoms): 12 s on one H100.", "r²SCAN+rVV10 single point with a search for lower states in our DFT code, 5 runs (284 to 286 atoms): 176 to 812 s each on 16 vCPUs (AMD EPYC, AMD EPYC 9755, Intel Xeon 6975P-C).", "r²SCAN displacements of hydrogen in our DFT code, 3 runs (286 atoms): 391 to 525 s each on 16 vCPUs (AMD EPYC 9755, Intel Xeon 6975P-C)."]}